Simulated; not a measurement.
{"formula": "AgCuIn2S4", "space_group": "I-42m", "property": "point defect", "of": {"defect": "N on S's site"}, "method": {"name": "HSE06 supercell at one k-point, with the atoms held where r²SCAN left them after a search in PBEsol, and corrected for its size", "program": "VASP 6.6.1, with our DFT code for the band gap and the permittivities, and pydefect 0.10.1 for the correction", "known_error": "Only two deep acceptors' levels were checked, which were 0.06 and 0.13 eV deeper than measured; it binds localised holes less deeply than our study in r²SCAN, by up to 2 eV in the widest gaps."}, "notes": ["Only the nearest neighbours are listed, so longer bonds may be left out.", "The remaining notes are on the crystal's structure and ground state.", "r²SCAN puts Cu's and Ag's filled d levels too high, so such a compound's gap is typically 0.6 to 1.1 eV too narrow, and can close."], "caution": "Some of these results are doubtful; see the notes after them.", "structure": {"cell": {"a": 5.681, "c": 11.296}, "sites": [["Ag", "2a", 0, 0, 0], ["Cu", "2b", 0, 0, 0.5], ["In", "4d", 0, 0.5, 0.25], ["S", "8i", 0.2316, 0.2316, 0.3803]], "relaxed_in": "r²SCAN", "starting_structure": "a calculated one from the Alexandria database"}, "values": {"host_band_gap_eV": 1.08, "stable_charges": [0, -1], "further_charges_may_be_stable": true, "transition_levels": [{"charges": "0/-1", "above_valence_band_eV": 0.66, "below_conduction_band_eV": 0.42}]}, "ground_state": {"method": "r²SCAN", "program": "our DFT code", "energy_above_hull_meV_per_atom": 6, "magnetic_order": "none"}, "notes_on_the_results": {"notes": ["Charges from +1 to −1 were calculated, in a supercell of 48 atoms whose images lie 10.6 Å apart. There, at one mean-value k-point, away from Γ, VASP relaxed ten defect structures with PBEsol, and then, with r²SCAN, the best at each charge that the defect held. A relaxation stops, often at its first step in the second functional, once it is predicted to gain under 4 meV more in the first or 8 meV in the second, and that gain is counted. One that runs out of steps may have up to 50 meV left. The size correction (after Kumagai and Oba) uses a static permittivity of 9.9 to 11.2 by axis, from our DFT code's perturbation theory with r²SCAN. That functional gives this crystal a direct gap of only 0.31 eV, so the permittivity is a rough one, from a coarse k-mesh that avoids the points of high symmetry.", "VASP then ran HSE06 on two of the defect's structures and on the perfect cell, with the atoms held. Those are the states that were stable in r²SCAN or might become so, and the hybrid hasn't tested any other charge. The valence-band top is the perfect cell's highest level, moved by r²SCAN's step from its k-point to the true top, and the gap of 1.1 eV is HSE06's by our DFT code.", "As the Fermi level rises through the gap, the defect's charge goes from 0 to −1. (0/−1) lies 0.66 eV above the valence-band top and 0.42 eV below the conduction-band bottom. No positive state was found to be stable in the gap (but no starting structure put a second hole into the first one's distortion).", "Counting from the valence-band top, the study from r²SCAN's energies, in the same gap, has (0/−1) at 0.51 eV. That study's energy at a charge of 0 isn't plain r²SCAN's, whose self-interaction tends to spread a carrier. The trapped hole's energy is taken from its orbital, as calculated in the same structure without that carrier.", "At a charge of −1, it has 1 Cu at 1.96 Å, 2 In at 2.11 Å and 1 Ag at 2.24 Å, where S had 1 Cu at 2.30 Å, 2 In at 2.49 Å and 1 Ag at 2.55 Å. At a charge of 0, with one unpaired electron and 75% of the atoms' spin on one Cu and one N, it has 1 Cu at 1.91 Å, 2 In at 2.13 Å and 1 Ag at 2.26 Å, where S had 1 Cu at 2.30 Å, 2 In at 2.49 Å and 1 Ag at 2.55 Å.", "With self-interaction taken out, the study in r²SCAN traps a hole 0.51 eV from the valence-band top, at a charge of 0. Methods can differ by half an eV or more on such a carrier, even on one structure."]}, "run_times": {"this_property": ["Our DFT code, r²SCAN single point (8 atoms, 75 k-points): 7 s on 4 vCPUs (AMD EPYC).", "Our DFT code, HSE06 single point (8 atoms, 75 k-points): 29 s on 16 vCPUs (AMD EPYC).", "Our DFT code, r²SCAN single point with band energies (8 atoms, 5×5×5 k-mesh, bands at 4 k-points): 8 s on 4 vCPUs (AMD EPYC).", "Our DFT code, r²SCAN DFPT permittivity and Born charges with their ground state (8 atoms, 75 k-points): 9.4 min on 4 vCPUs (AMD EPYC).", "Our DFT code, r²SCAN DFPT Γ-point phonons with their ground state (8 atoms, 75 k-points): 7.6 min on 16 vCPUs (AMD EPYC).", "pydefect, finite-size charge corrections, 13 runs: 2 to 3 s each on 4 vCPUs, summing to 37 s.", "Its runs, timed or not, include those on the perfect crystal, and the semilocal search for the defect's structures."]}}